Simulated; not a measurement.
{"formula": "Sc3Pd2", "space_group": "P4/mmm", "property": "magnetic moments under pressure", "method": {"name": "r²SCAN, from cells of slightly less and more volume with the shape and atoms relaxed, at 0 K", "program": "dft", "known_error": "In our tests of r²SCAN on three strongly magnetic metals, the net moment's fall with pressure was within 12% of the measured one in two of them, but three times too small in YFe₂, and in 29 crystals whose d ln m/d ln V was 1 or more, another meta-GGA found no magnetic order in half, and typically differed by a factor of two in the rest."}, "notes": ["The remaining notes are on the crystal's structure and ground state.", "r²SCAN can give a metal moments that are too large, or that the real one lacks, and can choose the wrong order."], "values": {"log_moment_slope_with_log_volume": -0.48, "hydrostatic_bulk_modulus_GPa": 95.3}, "structure": {"cell": {"a": 3.302, "c": 17.754}, "sites": [["Sc", "1a", 0, 0, 0], ["Sc", "1d", 0.5, 0.5, 0.5], ["Sc", "2g", 0, 0, 0.1854], ["Sc", "2g", 0, 0, 0.369], ["Pd", "2h", 0.5, 0.5, 0.0937], ["Pd", "2h", 0.5, 0.5, 0.2788]], "relaxed_in": "r²SCAN", "starting_structure": "a calculated one from the Alexandria database"}, "ground_state": {"method": "r²SCAN", "program": "dft", "energy_above_hull_meV_per_atom": 49, "magnetic_order": "antiferromagnetic"}, "notes_on_the_results": {"notes": ["With 2% less and more volume (steps of 0.02 in ln V), and the shape and atoms relaxed, in the same magnetic order, the pressure changes by +1.99 and −1.83 GPa, which is a bulk modulus of 95.3 GPa. Each 1% of volume changes a by 0.32% and c by 0.37%.", "The integral of the spin density's size, which is 0.25 μB per atom, changes by +0.97% when squeezed and by −0.95% when stretched, so d ln m/d ln V is −0.48."]}, "run_times": {"this_property": ["r²SCAN relaxation in a fixed cell, 5 runs (20 atoms, 242 k-points, spin-polarised): from 82 s (3 steps) to 2.5 min (2 steps) on 16 vCPUs (Intel Xeon), summing to 9.7 min."]}}